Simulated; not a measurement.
{"formula": "C4H7N7O4", "space_group": "P-1", "property": "orbital make-up of the electronic states", "method": {"name": "r²SCAN+rVV10, with Löwdin's projections of the states", "program": "our DFT code", "known_error": "In our tests on 61 crystals, our DFT code and VASP agreed within 0.05 eV on a centre and 1 point on a share nine times in ten, but another choice of orbitals often changes a share by 10 to 60% of itself, and typically moves a centre by 0.1 eV, or by 0.3 for an early metal's d and 0.7 for a metal's p."}, "notes": ["Our DFT code projects the states on free atoms' orbitals, made orthogonal by Löwdin's method, and our own script averages over energy, so counts and shares are approximate.", "A shell's centre is the mean energy of the middle 80% of its filled states, over all its element's atoms, and its marks are the means around their 10% and 90% points. Its count includes its share of the bonds, so a formally empty shell has one too.", "What a shell has below the lowest energy that is counted, as in the 2s bands of N, O and F, is left out, so its count can be short.", "Energies are from the valence-band top, and states are counted down to −12 eV. A shell may have gaps between its marks, so its centre is a mean and needn't be a level. Weight in a distant band can pull a mark far out, and the centre too.", "The shares of the highest filled and the lowest empty state are means over any states that are degenerate with them. Those within 0.3 eV can differ, since a flatter band nearby can outweigh that state.", "The rest of the states lies in shells that aren't named, such as most elements' outer s, or in no orbital, as between the atoms."], "caution": "The crystal's structure or ground state is in some doubt; see the notes after the results.", "values": {"filled_shells": {"C 2p": {"electrons_per_atom": 2.4, "centre_eV": -5.97, "lower_mark_eV": -9.8, "upper_mark_eV": -2.6}, "H 1s": {"electrons_per_atom": 0.6, "centre_eV": -6.18, "lower_mark_eV": -9.5, "upper_mark_eV": -3.2}, "O 2p": {"electrons_per_atom": 4.4, "centre_eV": -3.85, "lower_mark_eV": -8.8, "upper_mark_eV": -1.5}, "N 2p": {"electrons_per_atom": 3.0, "centre_eV": -5.61, "lower_mark_eV": -9.8, "upper_mark_eV": -1.0}}, "shares_within_0.3_eV_of_the_valence_band_top_percent": {"N 2p": 83, "C 2p": 9, "O 2p": 5, "H 1s": 1, "the rest": 2}, "shares_within_0.3_eV_of_the_conduction_band_bottom_percent": {"N 2p": 50, "O 2p": 45, "C 2p": 2, "H 1s": 1, "the rest": 3}, "shares_of_the_highest_filled_state_percent": {"N 2p": 84, "C 2p": 8, "O 2p": 6, "H 1s": 1, "the rest": 2}, "shares_of_the_lowest_empty_state_percent": {"N 2p": 49, "O 2p": 45, "C 2p": 2, "H 1s": 1, "the rest": 3}}, "structure": {"cell": {"a": 6.196, "b": 6.568, "c": 10.516, "alpha": 73.35, "beta": 87.86, "gamma": 78.72}, "sites": [["C", "2i", 0.081, 0.3998, 0.1616], ["C", "2i", 0.2137, 0.7579, 0.4986], ["C", "2i", 0.323, 0.8591, 0.2559], ["C", "2i", 0.3891, 0.2343, 0.1246], ["H", "2i", 0.0588, 0.7667, 0.4503], ["H", "2i", 0.1958, 0.8832, 0.5495], ["H", "2i", 0.1784, 0.7957, 0.2433], ["H", "2i", 0.2622, 0.6017, 0.5721], ["H", "2i", 0.3185, 0.9671, 0.8819], ["H", "2i", 0.3428, 0.6985, 0.9794], ["H", "2i", 0.4582, 0.7962, 0.2004], ["O", "2i", 0.0755, 0.2417, 0.8992], ["O", "2i", 0.2782, 0.4743, 0.7996], ["O", "2i", 0.2866, 0.1486, 0.6557], ["O", "2i", 0.3783, 0.2482, 0.4476], ["N", "2i", 0.068, 0.1995, 0.2261], ["N", "2i", 0.1038, 0.4279, 0.8451], ["N", "2i", 0.2691, 0.4348, 0.0988], ["N", "2i", 0.2681, 0.0924, 0.2028], ["N", "2i", 0.378, 0.7878, 0.3959], ["N", "2i", 0.4154, 0.8221, 0.9251], ["N", "2i", 0.4189, 0.2016, 0.5673]], "relaxed_in": "r²SCAN+rVV10", "starting_structure": "a measured one from the Crystallography Open Database"}, "ground_state": {"method": "r²SCAN+rVV10", "program": "our DFT code", "energy_above_hull_meV_per_atom": 484, "magnetic_order": "none"}, "notes_on_the_results": {"notes": ["The remaining notes are on the crystal's structure and ground state.", "Its volume ends 6% smaller than in the measured structure from which it began. The calculation leaves out thermal and zero-point expansion.", "In our tests on crystals of molecules, so narrow a gap in r²SCAN+rVV10 was typically 25 to 40% narrower than HSE06's, which may itself be too narrow."]}, "run_times": {"this_property": ["Our DFT code, r²SCAN+rVV10 single point with density of states (44 atoms, 48 k-points, 486-point k-mesh for the density of states): 92 s on 16 vCPUs (AMD EPYC)."]}}